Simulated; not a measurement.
{"formula": "CoNi5Zn6", "space_group": "Cmmm", "property": "relaxed structure and formation energy", "method": {"name": "r²SCAN", "program": "dft", "known_error": "On magnetic metals in our tests, it missed measured formation enthalpies by 0.08 eV per atom and volumes by 2% on average. Its competing phases and elements may have used any of our builds. Put on one zero, their energies agreed within 0.13 meV per atom in nine of ten, but about one magnetic run in fifty ended in another state."}, "notes": ["A learned potential took the relaxation's first steps, and DFT finished it. No distortion of lower symmetry was looked for, except any that an order of spins or orbitals brings, so the crystal may be unstable against one.", "The hull is built from a list of measured and predicted phases of these elements, in the same method. Most of those were relaxed by a learned potential and then loosely by DFT, which in a few left the potential's cell as it was.", "In our tests the cohesive energies of 22 transition metals missed by 0.4 eV per atom on average, and a compound carries its elements' errors in proportion.", "The states at the Fermi level are averaged over about 0.1 eV.", "A label such as Ni1 counts that element's sites, in the structure's order.", "The formation energy is relative to ferromagnetic fcc Co (lower in r²SCAN than its usual form), ferromagnetic fcc Ni and hcp Zn.", "Our list of phases has no other structure of this formula, so none was compared.", "r²SCAN puts the magnetic metals Cr, Fe and Co too low in energy beside many of their compounds, so one that has been made can seem unstable, most of all where that element is among its competing phases. In our tests, the formation energies of CoSb, Co₂P, Zr₂Co, HfCo₂, FeGe, FeSi and Cr₃Si lay about 0.1 to 0.2 eV per atom above measured ones, but those of Pt's alloys with Cr or Fe (CrPt₃, FePt, FePt₃ and Fe₃Pt) lay about as far below.", "r²SCAN can give a metal moments that are too large, or that the real one lacks, and can choose the wrong order."], "values": {"formation_energy_eV_per_atom": -0.198, "energy_above_hull_meV_per_atom": 26, "cohesive_energy_eV_per_atom": 3.27, "band_gap_eV": 0.0, "states_at_fermi_level_per_eV_per_atom": 0.3, "unenhanced_sommerfeld_coefficient_mJ_per_K2_per_mol_of_atoms": 0.71, "density_g_per_cm3": 8.88, "volume_Å3_per_atom": 11.61, "magnetic_order": "antiferromagnetic", "kind_of_order_is_decided_in_this_method": true, "net_moment_μB_per_formula_unit": 0.0, "dimensions_of_bonding": 3, "is_polar": false, "nearest_neighbours_Å": {"Ni–Zn": 2.47, "Co–Zn": 2.48}, "neighbours": {"Co": "8 Zn at 2.48 Å and 4 Ni at 2.76 Å", "Ni1": "8 Zn at 2.48 Å and 4 Ni at 2.76 Å", "Ni2": "8 Zn (2 at 2.47 and 6 at 2.48 Å), 2 Ni at 2.74 Å and 2 Co at 2.76 Å", "Ni3": "8 Zn (2 at 2.47 and 6 at 2.48 Å) and 4 Ni (2 at 2.75 and 2 at 2.76 Å)", "Zn1": "6 Ni at 2.48 Å, 2 Co at 2.48 Å and 4 Zn at 2.76 Å", "Zn2": "7 Ni (2 at 2.47 and 5 at 2.48 Å), 1 Co at 2.48 Å and 4 Zn (2 at 2.75 and 2 at 2.76 Å)"}, "shortest_distances_of_other_pairs_Å": {"Co–Co": 3.89}, "lowest_mixture_of_other_formulas": [{"formula": "NiZn", "space_group": "P4/mmm", "share_of_atoms": 0.761, "formation_energy_eV_per_atom": -0.254, "structure_is_from": "the Materials Project"}, {"formula": "Ni16Zn53", "space_group": "Cmce", "share_of_atoms": 0.155, "formation_energy_eV_per_atom": -0.201, "structure_is_from": "the Materials Project"}, {"formula": "Co", "share_of_atoms": 0.083}], "energy_above_that_mixture_meV_per_atom": 26}, "structure": {"cell": {"a": 3.894, "b": 11.691, "c": 6.121}, "sites": [["Co", "2a", 0, 0, 0], ["Ni", "2d", 0, 0, 0.5], ["Ni", "4i", 0, 0.3326, 0], ["Ni", "4j", 0, 0.3332, 0.5], ["Zn", "4l", 0, 0.5, 0.2501], ["Zn", "8n", 0, 0.1669, 0.2502]], "relaxed_in": "r²SCAN", "before_relaxation": {"source": "a calculated one from the Alexandria database", "space_group": "Cmmm", "cell": {"a": 3.945, "b": 11.836, "c": 6.197}, "sites": [["Co", "2a", 0, 0, 0], ["Ni", "2d", 0, 0, 0.5], ["Ni", "4i", 0, 0.3331, 0], ["Ni", "4j", 0, 0.3324, 0.5], ["Zn", "4l", 0, 0.5, 0.2489], ["Zn", "8n", 0, 0.166, 0.2489]]}}, "notes_on_the_results": {"notes": ["The relaxed crystal is itself among the listed phases, one from Alexandria."]}, "run_times": {"relaxation_and_ground_state": ["The learned potential PET-OMat, first guess at the structure, which DFT may not use (12 atoms): 10 s on 4 vCPUs (AMD EPYC).", "r²SCAN single point, 7 runs (12 atoms): from 11 s (216 k-points, light settings) to 28 s (270 k-points, spin-polarised, light settings) on 4 vCPUs (AMD EPYC), summing to 2.6 min.", "r²SCAN single point, 7 runs (spin-polarised): from 14 s (24 atoms, 135 k-points, light settings) to 57 s (24 atoms, 324 k-points) on 16 vCPUs (AMD EPYC), summing to 3.1 min.", "r²SCAN relaxation, 2 runs (spin-polarised): 22 s (12 atoms, 300 k-points, 7 steps) and 52 s (24 atoms, 324 k-points, 5 steps) on 16 vCPUs (AMD EPYC).", "r²SCAN single point with band energies (24 atoms, 324 k-points, bands at 180 k-points, spin-polarised): 80 s on 16 vCPUs (AMD EPYC).", "Together these used 1.7 vCPU-hours."]}}